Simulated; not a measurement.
{"formula": "BaNi2P2", "space_group": "Fddd", "property": "orbital make-up of the electronic states", "method": {"name": "r²SCAN, with Löwdin's projections of the states", "program": "our DFT code", "known_error": "In our tests on 61 crystals, our DFT code and VASP agreed within 0.05 eV on a centre and 1 point on a share nine times in ten, but another choice of orbitals often changes a share by 10 to 60% of itself, and typically moves a centre by 0.1 eV, or by 0.3 for an early metal's d and 0.7 for a metal's p."}, "notes": ["Our DFT code projects the states on free atoms' orbitals, made orthogonal by Löwdin's method, and our own script averages over energy, so counts and shares are approximate.", "A shell's centre is the mean energy of the middle 80% of its filled states, over all its element's atoms, and its marks are the means around their 10% and 90% points. Its count includes its share of the bonds, so a formally empty shell has one too.", "Energies are from the Fermi level, and states are counted down to −12 eV, or −17 for Ba 5p and P 3p. A shell may have gaps between its marks, so its centre is a mean and needn't be a level. Weight in a distant band can pull a mark far out, and the centre too.", "Densities of states are of both spins, and are converged to about 5%, except beside narrow peaks and in dips. Those at the Fermi level are averaged over about 0.1 eV, so beside a steep edge they take in its tail.", "The rest of the states lies in shells that aren't named, such as most elements' outer s, or in no orbital, as between the atoms. Most metals' empty p shells aren't projected on, so their neighbours' counts and shares take in part of that weight.", "The empty d shell of Ba is projected on for the shares, and not for the counts.", "The d shell of Ba is wide enough to take in part of the neighbours' states, so its weight at the Fermi level can be too high.", "These states are calculated without spin–orbit coupling, which would split Ba 5p."], "caution": "The crystal's structure or ground state is in some doubt; see the notes after the results.", "values": {"filled_shells": {"Ba 5p": {"electrons_per_atom": 6.0, "centre_eV": -13.29, "lower_mark_eV": -13.9, "upper_mark_eV": -11.6}, "Ni 3d": {"electrons_per_atom": 8.9, "centre_eV": -2.43, "lower_mark_eV": -4.3, "upper_mark_eV": -0.9}, "P 3p": {"electrons_per_atom": 4.1, "centre_eV": -3.87, "lower_mark_eV": -6.1, "upper_mark_eV": -0.8}}, "states_at_the_fermi_level_per_eV_per_atom": 0.6, "mean_states_per_eV_per_atom_in_ranges_from_the_fermi_level": {"−1.5 to 0 eV": 0.71, "−0.3 to 0 eV": 0.66, "0 to 0.3 eV": 0.59, "0 to 1.5 eV": 0.46}, "shares_at_the_fermi_level_percent": {"Ni 3d": 49, "P 3p": 34, "Ba 5d": 10, "the rest": 8}, "states_at_the_fermi_level_per_eV_per_atom_of_its_element": {"Ba 5d": 0.3, "Ni 3d": 0.73, "P 3p": 0.51}}, "structure": {"origin_choice": 2, "cell": {"a": 6.487, "b": 10.595, "c": 10.511}, "sites": [["Ba", "8a", 0.125, 0.125, 0.125], ["Ni", "16f", 0.125, 0.4986, 0.125], ["P", "16g", 0.125, 0.125, 0.4542]], "relaxed_in": "r²SCAN", "starting_structure": "a calculated one from the Alexandria database"}, "ground_state": {"method": "r²SCAN", "program": "our DFT code", "energy_above_hull_meV_per_atom": 29, "magnetic_order": "none"}, "notes_on_the_results": {"notes": ["Within 1.5 eV of the Fermi level the density of states, per eV and atom and averaged over about 0.1 eV, is highest (0.93) at the lower end of that range. Within 1.5 eV of the Fermi level it is lowest (0.29) at +0.75 eV.", "The remaining notes are on the crystal's structure and ground state.", "The crystal lies 29 meV per atom above another structure of this formula, one from the Materials Project in space group I4/mmm."]}, "run_times": {"this_property": ["Our DFT code, r²SCAN single point with density of states, 2 runs (10 atoms, 7×7×7 k-mesh, 14×14×14 k-mesh for the density of states): 28 to 37 s each on 16 vCPUs (AMD EPYC).", "Of these, the runs added for the analysis of the shells (methods run: r²SCAN) used 7.5 vCPU-minutes.", "Of these, the runs added for the analysis of the Fermi level (methods run: r²SCAN) used 9.9 vCPU-minutes.", "A calculation may also rest on runs that weren't added for it."]}}